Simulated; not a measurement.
{"material": "amorphous SiO₂/largely crystalline HfO₂ with an oxide layer of 50% La and 50% Mg", "family": "dipole layers between amorphous silica and largely crystalline hafnia", "design": {"dopant": "La", "codopant": "Mg", "share": 50}, "added_cations_1e14_per_cm2": {"La": 3.63, "Mg": 3.63}, "method": "Learned potentials made this structure. NEP89 quenched the two films, and PET-MAD relaxed them, and then, with every mass set to 25 u, melted the middle of the stack at 5000 K, held it at 3200 K for 4.5 ps, cooled it to 1400 K in 9 ps and then to 100 K, and relaxed it. r²SCAN at 500 eV (PAW, Γ point, dipole correction) then relaxed it for up to 12 steps, towards 0.12 eV/Å. Atoms tagged 0 stayed where the potentials put them, and those tagged 2 moved as one body. The undoped stacks' and crystalline oxides' values were calculated beforehand in the DFT code, with the same PAW files. A threshold shift is the vacuum step of a blank, which is the same stack with a layer of HfO₂, less this stack's.", "check_against_measurements": "This method missed its check: for six elements, differences between mean shifts were 0.32 V off, where 0.25 was allowed and predicting no change gives 0.44. That supports a large change's direction, and not its size. The other quantities are unchecked.", "limits": "There is no silicon channel, gate metal or fixed charge, and the layer was put at the interface by hand. The potentials have no explicit long-range electrostatics. PET-MAD's energies favour large dipoles more than r²SCAN's do, so it probably exaggerates differences between layers. The slab's free faces can set its gap. The melt's height is fixed by an assumed volume for each oxide, which the added thickness mostly repeats.", "note": "This is one small glass. Its step scatters from glass to glass by 0.6 to 1.2 V, depending on the layer, so only the mean of many is a prediction. A state's shares are as the DFT code divides it among the atoms, and another division would give other shares.", "zero_of_the_shifts": "The blank only adds HfO₂ to HfO₂, which should shift nothing, yet its vacuum step lies 0.26 ± 0.05 V from that of the stack with no layer, for an unknown cause. So the zero of these shifts is unsure by about that much, and those from the blank were mostly more negative than the measured ones.", "threshold_shift_of_all_cells_V": {"mean": -0.512, "standard_error": 0.077, "cells": 128, "mean_from_the_stack_with_no_layer": -0.247}, "r2SCAN": {"vacuum_step_hafnia_less_silica_eV": -1.556, "slab_gap_eV": 3.727, "highest_filled_state_shares": {"O": 0.94, "Si": 0.0, "Hf": 0.03, "La": 0.01, "Mg": 0.01}, "lowest_empty_state_shares": {"O": 0.39, "Si": 0.0, "Hf": 0.61, "La": 0.0, "Mg": 0.0}, "threshold_shift_V": -0.066, "largest_force_left_eV_per_angstrom": 0.097, "dopants": {"La": {"effective_coordination_number": 4.69, "oxygen_bond_angstrom": 2.399, "share_of_its_oxygens_on_Si": 0.63, "share_of_its_oxygens_on_Hf": 0.42}, "Mg": {"effective_coordination_number": 4.31, "oxygen_bond_angstrom": 1.994, "share_of_its_oxygens_on_Si": 0.73, "share_of_its_oxygens_on_Hf": 0.27}}, "Si_O_Si_bridges": 40, "oxygens_on_one_Si": 16, "O_O_bonds": 0}, "structure_from_the_learned_potentials": {"cell_angstrom": [10.5, 10.5, 29.0], "elements": "O Si O Si O O O Si Si Si Si O O O O O O O Si O O O O O O O O Si Si O O O Si Si Si Si O O O O O Si O Si Si O O Si O O O Si Si Si O O Si O O O O O O O O O O Si Si O O Si O O O O Hf O Hf O Hf O O O O O O O Hf O O O O Hf O Hf Hf Hf Hf Hf O O O O O O O O Hf Hf O O O O O O O O Hf Hf O O Hf O Hf O O Hf O Hf O Hf O O Hf O Hf O Hf Hf O Hf O O La O La Mg O O O O Mg La La O Mg O O Mg O O", "tags": "111000110111011110001100110111010010110011110001111000000001000001000001122112111111121221121221221122221211112111222112122222222112112122121122111111111111111111", "positions_angstrom": [[4.029, 2.006, 13.572], [5.11, 3.036, 14.182], [6.6, 2.424, 10.222], [8.991, 2.382, 6.483], [5.299, 9.043, 7.382], [9.316, 6.219, 5.397], [1.867, 9.603, 9.808], [1.131, 9.299, 13.628], [4.609, 7.704, 7.965], [1.533, 1.286, 12.142], [9.078, 1.325, 11.538], [2.643, 1.308, 10.899], [9.418, 9.768, 7.744], [1.797, 8.455, 14.819], [6.976, 5.568, 9.895], [0.818, 5.368, 11.976], [4.32, 5.123, 9.756], [3.86, 3.095, 8.27], [1.38, 1.75, 6.842], [6.755, 5.609, 5.389], [0.119, 0.75, 11.602], [4.933, 7.607, 9.535], [10.026, 8.776, 5.396], [5.055, 3.831, 6.13], [4.731, 4.555, 14.454], [8.797, 1.086, 9.947], [8.08, 2.36, 7.837], [5.456, 6.199, 10.199], [0.815, 5.515, 10.399], [3.36, 0.383, 15.847], [10.437, 7.407, 7.595], [2.032, 0.156, 13.25], [5.292, 5.45, 6.063], [2.692, 6.386, 6.414], [2.46, 0.555, 9.449], [8.342, 5.941, 9.023], [5.483, 6.54, 11.759], [9.738, 5.514, 9.793], [0.071, 2.704, 6.755], [8.96, 0.892, 5.778], [1.794, 4.36, 9.728], [1.105, 8.422, 10.608], [9.158, 2.907, 11.957], [4.862, 0.754, 16.131], [9.948, 10.167, 6.246], [8.339, 5.241, 7.582], [8.464, 3.611, 5.564], [7.496, 1.606, 9.153], [6.909, 7.638, 13.65], [7.935, 0.545, 12.378], [4.437, 7.223, 13.964], [4.161, 2.634, 6.748], [5.199, 0.071, 7.897], [8.218, 5.172, 5.963], [0.951, 0.298, 6.244], [2.693, 2.35, 6.076], [10.4, 7.28, 5.964], [2.547, 5.174, 7.507], [3.906, 0.121, 8.875], [10.089, 8.636, 10.098], [8.208, 7.57, 8.864], [5.4, 6.366, 7.43], [3.919, 6.022, 5.38], [6.625, 0.3, 8.605], [1.715, 1.569, 8.405], [1.546, 6.961, 10.056], [4.995, 1.237, 6.771], [9.597, 8.398, 8.594], [3.162, 4.442, 8.835], [3.12, 7.67, 7.308], [1.366, 6.71, 5.562], [5.474, 7.804, 12.875], [7.978, 3.068, 16.213], [1.817, 9.697, 23.616], [1.818, 6.2, 23.62], [0.225, 9.729, 19.999], [4.122, 4.535, 19.448], [1.815, 2.697, 23.616], [6.962, 9.751, 17.766], [0.235, 6.146, 19.991], [4.067, 0.808, 19.477], [2.343, 4.115, 18.684], [5.497, 6.126, 19.948], [3.091, 6.479, 19.215], [3.226, 9.418, 18.694], [4.222, 4.45, 21.607], [5.866, 7.937, 18.02], [9.472, 4.455, 21.605], [2.968, 7.948, 23.192], [5.437, 9.759, 20.0], [0.04, 4.864, 14.669], [9.475, 7.947, 21.607], [5.377, 2.296, 15.716], [2.964, 0.948, 23.189], [6.743, 0.95, 21.803], [8.752, 4.721, 15.419], [0.382, 9.698, 22.087], [5.633, 6.199, 22.091], [4.388, 8.021, 19.462], [9.72, 7.997, 19.461], [9.468, 0.954, 21.604], [1.497, 4.45, 21.802], [9.508, 9.702, 23.555], [9.506, 2.702, 23.556], [8.352, 6.492, 19.143], [9.51, 6.199, 23.562], [10.397, 4.565, 17.753], [0.478, 7.782, 17.917], [6.631, 2.773, 17.573], [9.375, 4.605, 19.498], [6.747, 4.451, 21.801], [6.052, 10.223, 15.809], [10.231, 2.712, 19.827], [8.344, 9.214, 16.631], [4.218, 0.949, 21.606], [7.069, 6.199, 23.619], [4.259, 9.7, 23.564], [10.433, 0.894, 17.815], [6.698, 6.037, 18.132], [8.214, 0.95, 23.188], [1.498, 2.431, 16.075], [4.259, 6.197, 23.56], [8.218, 7.948, 23.191], [1.502, 7.949, 21.8], [2.964, 4.447, 23.19], [7.066, 2.701, 23.618], [6.749, 7.948, 21.802], [5.629, 2.7, 22.09], [7.068, 9.698, 23.617], [9.371, 0.736, 19.447], [7.776, 4.9, 13.775], [5.63, 9.698, 22.091], [8.277, 9.422, 19.339], [5.022, 2.68, 19.866], [0.379, 2.7, 22.087], [7.598, 4.102, 18.777], [8.216, 4.45, 23.19], [1.493, 0.949, 21.8], [1.064, 2.651, 17.87], [0.381, 6.2, 22.091], [2.41, 1.439, 18.749], [1.505, 5.985, 18.025], [4.224, 7.955, 21.609], [4.256, 2.699, 23.559], [7.946, 9.572, 14.317], [7.637, 1.223, 18.439], [1.534, 9.761, 17.008], [0.055, 3.922, 12.951], [5.202, 0.973, 17.757], [1.229, 8.431, 12.218], [7.36, 5.993, 16.263], [10.185, 9.756, 14.105], [7.478, 3.859, 12.119], [5.428, 0.998, 11.786], [2.375, 6.136, 14.207], [5.304, 4.491, 17.806], [2.414, 1.713, 14.592], [2.415, 6.126, 16.39], [6.302, 2.747, 13.13], [6.144, 5.961, 14.541], [5.329, 9.301, 12.321], [1.454, 2.61, 13.003]]}, "structure_after_r2SCAN": {"cell_angstrom": [10.5, 10.5, 29.0], "elements": "O Si O Si O O O Si Si Si Si O O O O O O O Si O O O O O O O O Si Si O O O Si Si Si Si O O O O O Si O Si Si O O Si O O O Si Si Si O O Si O O O O O O O O O O Si Si O O Si O O O O Hf O Hf O Hf O O O O O O O Hf O O O O Hf O Hf Hf Hf Hf Hf O O O O O O O O Hf Hf O O O O O O O O Hf Hf O O Hf O Hf O O Hf O Hf O Hf O O Hf O Hf O Hf Hf O Hf O O La O La Mg O O O O Mg La La O Mg O O Mg O O", "tags": "111000110111011110001100110111010010110011110001111000000001000001000001122112111111121221121221221122221211112111222112122222222112112122121122111111111111111111", "positions_angstrom": [[4.051, 1.767, 13.471], [5.152, 2.755, 14.114], [6.732, 2.389, 10.278], [8.991, 2.382, 6.483], [5.299, 9.043, 7.382], [9.316, 6.219, 5.397], [1.886, 9.517, 9.704], [1.19, 9.097, 13.559], [4.609, 7.704, 7.965], [1.558, 1.12, 12.13], [9.137, 1.11, 11.461], [2.65, 1.198, 10.884], [9.418, 9.768, 7.744], [1.836, 8.213, 14.731], [6.958, 5.579, 9.857], [0.826, 5.25, 11.944], [4.305, 5.118, 9.756], [3.86, 3.095, 8.27], [1.38, 1.75, 6.842], [6.755, 5.609, 5.389], [0.179, 0.549, 11.538], [4.926, 7.605, 9.538], [10.026, 8.776, 5.396], [5.055, 3.831, 6.13], [4.777, 4.283, 14.334], [8.868, 0.969, 9.857], [8.08, 2.36, 7.837], [5.45, 6.186, 10.186], [0.805, 5.441, 10.368], [3.408, 0.098, 15.752], [10.437, 7.407, 7.595], [2.07, -0.029, 13.21], [5.292, 5.45, 6.063], [2.692, 6.386, 6.414], [2.439, 0.505, 9.418], [8.342, 5.941, 9.023], [5.419, 6.465, 11.752], [9.724, 5.473, 9.79], [0.071, 2.704, 6.755], [8.96, 0.892, 5.778], [1.784, 4.288, 9.699], [1.14, 8.338, 10.532], [9.21, 2.671, 11.928], [4.902, 0.475, 16.057], [9.948, 10.167, 6.246], [8.339, 5.241, 7.582], [8.464, 3.611, 5.564], [7.554, 1.569, 9.147], [6.938, 7.422, 13.627], [7.992, 0.276, 12.236], [4.476, 7.005, 14.022], [4.161, 2.634, 6.748], [5.199, 0.071, 7.897], [8.218, 5.172, 5.963], [0.951, 0.298, 6.244], [2.693, 2.35, 6.076], [10.4, 7.28, 5.964], [2.547, 5.174, 7.507], [3.906, 0.121, 8.875], [10.11, 8.593, 10.095], [8.208, 7.57, 8.864], [5.4, 6.366, 7.43], [3.919, 6.022, 5.38], [6.625, 0.3, 8.605], [1.715, 1.569, 8.405], [1.54, 6.869, 9.98], [4.995, 1.237, 6.771], [9.597, 8.398, 8.594], [3.162, 4.442, 8.835], [3.12, 7.67, 7.308], [1.366, 6.71, 5.562], [5.476, 7.643, 12.933], [7.998, 2.767, 16.127], [1.828, 9.377, 23.541], [1.829, 5.879, 23.545], [0.249, 9.412, 19.93], [4.181, 4.216, 19.368], [1.826, 2.377, 23.541], [7.008, 9.415, 17.667], [0.27, 5.832, 19.926], [4.117, 0.489, 19.396], [2.412, 3.79, 18.606], [5.551, 5.813, 19.872], [3.142, 6.154, 19.151], [3.304, 9.099, 18.584], [4.233, 4.129, 21.532], [5.908, 7.613, 17.934], [9.483, 4.135, 21.53], [2.979, 7.628, 23.117], [5.472, 9.432, 19.935], [0.028, 4.63, 14.613], [9.486, 7.627, 21.532], [5.375, 2.029, 15.65], [2.975, 0.628, 23.114], [6.754, 0.63, 21.728], [8.726, 4.422, 15.275], [0.393, 9.377, 22.012], [5.644, 5.879, 22.016], [4.44, 7.699, 19.375], [9.769, 7.679, 19.377], [9.48, 0.634, 21.529], [1.508, 4.129, 21.727], [9.519, 9.381, 23.48], [9.517, 2.382, 23.481], [8.416, 6.17, 19.01], [9.521, 5.879, 23.487], [10.464, 4.233, 17.714], [0.555, 7.477, 17.859], [6.675, 2.457, 17.498], [9.41, 4.291, 19.417], [6.758, 4.13, 21.726], [6.106, 9.964, 15.733], [10.271, 2.387, 19.77], [8.372, 8.869, 16.528], [4.229, 0.629, 21.531], [7.08, 5.879, 23.544], [4.27, 9.38, 23.489], [10.462, 0.574, 17.752], [6.741, 5.717, 18.038], [8.225, 0.63, 23.113], [1.529, 2.097, 16.049], [4.27, 5.876, 23.485], [8.229, 7.628, 23.116], [1.513, 7.628, 21.725], [2.976, 4.127, 23.115], [7.077, 2.381, 23.542], [6.76, 7.628, 21.727], [5.64, 2.38, 22.015], [7.079, 9.378, 23.542], [9.391, 0.416, 19.366], [7.761, 4.627, 13.633], [5.641, 9.378, 22.016], [8.317, 9.092, 19.237], [5.078, 2.36, 19.802], [0.39, 2.379, 22.012], [7.636, 3.781, 18.708], [8.227, 4.13, 23.115], [1.504, 0.628, 21.725], [1.101, 2.337, 17.837], [0.392, 5.88, 22.016], [2.444, 1.1, 18.703], [1.553, 5.661, 17.968], [4.235, 7.634, 21.534], [4.267, 2.378, 23.484], [8.007, 9.362, 14.222], [7.676, 0.891, 18.336], [1.59, 9.476, 16.94], [0.067, 3.75, 12.864], [5.225, 0.686, 17.68], [1.315, 8.288, 12.13], [7.38, 5.679, 16.168], [10.246, 9.557, 14.034], [7.466, 3.518, 11.991], [5.432, 0.773, 11.705], [2.42, 5.893, 14.145], [5.348, 4.175, 17.726], [2.467, 1.484, 14.554], [2.448, 5.793, 16.325], [6.372, 2.405, 13.119], [6.17, 5.701, 14.444], [5.323, 9.156, 12.433], [1.465, 2.432, 13.004]]}, "run_times": ["melt and quench of 2 cells with the learned potential PET-MAD, 64 runs (162 atoms): 2,331 to 4,431 s each on 4 vCPUs (AMD EPYC, Intel Xeon).", "r²SCAN relaxation, 128 runs (162 atoms): 132 to 919 s each on 16 vCPUs (AMD EPYC, Intel Xeon).", "HSE06 single point, 4 runs (162 atoms): 407 to 680 s each on 16 vCPUs (AMD EPYC, Intel Xeon)."]}